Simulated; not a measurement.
{"formula": "CaCu5Ga2", "space_group": "Immm", "property": "Bader charges", "method": {"name": "r²SCAN, with Bader's analysis of the density", "program": "our DFT code", "known_error": "In our tests on over 100 crystals, our DFT code's and VASP's mean charges of an element differed by 0.01 e in the median, and by about 0.3 e at most, in perchlorates, where our DFT code's match a calculation with all the electrons."}, "notes": ["Sites are numbered by element in the order of the structure's list, and are given only where an element's atoms differ by 0.05 e or more.", "A Bader charge is not an oxidation state: in a salt it's usually smaller, and in an alloy it also counts how the atoms share the space.", "Our own script averages the atoms' charges, and gives any maximum of the density on a bond between two like atoms of a non-metal or metalloid to those atoms.", "Electrons between the atoms, as in an electride, count as an atom's unless the density has a maximum there."], "values": {"mean_charges_e": {"Ca": 1.39, "Cu": -0.24, "Ga": -0.1}, "charges_of_unlike_sites_e": {"Cu1": -0.16, "Cu2": -0.26}, "mean_basin_volumes_Å3": {"Ca": 13.6, "Cu": 15.1, "Ga": 16.9}}, "structure": {"cell": {"a": 3.763, "b": 6.78, "c": 9.654}, "sites": [["Ca", "2a", 0, 0, 0], ["Cu", "2d", 0.5, 0, 0.5], ["Cu", "8l", 0, 0.1816, 0.3672], ["Ga", "4j", 0.5, 0, 0.2478]], "relaxed_in": "r²SCAN", "starting_structure": "a calculated one from the Alexandria database"}, "ground_state": {"method": "r²SCAN", "program": "our DFT code", "energy_above_hull_meV_per_atom": 96, "magnetic_order": "none"}, "run_times": {"this_property": ["Our DFT code, r²SCAN single point with Bader charges (8 atoms, 675 k-points): 63 s on 4 vCPUs (Intel Xeon)."]}}